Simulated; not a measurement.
{"formula": "GaSb2O6", "space_group": "P4_2/mnm", "property": "plasma frequency and Fermi velocity", "method": {"name": "r²SCAN", "program": "The DFT code and BoltzTraP2 26.3.1", "known_error": "In our tests on 28 metals, its plasma frequencies missed the measured ones by 13% in the median and were mostly too high, most of all in the magnets Fe and FeSn, at 1.7 and 2.6 times the measured."}, "notes": ["BoltzTraP2 interpolated the bands from 252 irreducible k-points. The sums over the Fermi surface are at 300 K, without spin–orbit coupling. The plasma frequency is Drude's, unscreened. All electrons are taken to have one mean free path λ, which isn't calculated. Correlations that make electrons heavier are left out."], "caution": "The crystal's structure or ground state is in some doubt; see the notes after the results.", "structure": {"cell": {"a": 4.715, "c": 9.469}, "sites": [["Ga", "2a", 0, 0, 0], ["Sb", "4e", 0, 0, 0.3329], ["O", "4f", 0.3026, 0.3026, 0], ["O", "8j", 0.3077, 0.3077, 0.336]], "relaxed_in": "r²SCAN", "starting_structure": "a calculated one from the Alexandria database"}, "values": {"plasma_frequency_eV": 3.02, "rms_fermi_velocity_1e5_m_per_s": 4.88, "resistivity_times_mean_free_path_1e-16_ohm_m2": 28.7, "lowest_plasma_frequency_eV": 2.96, "highest_plasma_frequency_eV": 3.04, "resistivity_times_mean_free_path_along_best_axis_1e-16_ohm_m2": 27.9, "resistivity_times_mean_free_path_along_worst_axis_1e-16_ohm_m2": 30.4}, "ground_state": {"method": "r²SCAN", "program": "dft", "energy_above_hull_meV_per_atom": 117, "magnetic_order": "none"}, "notes_on_the_results": {"notes": ["The plasma frequency is 3.04 eV in the ab plane and 2.96 along c, with a root mean square of 3.02. On their own k-mesh, these sums have 0.17 states per eV and atom at the Fermi level.", "The resistivity times λ is 27.9 × 10⁻¹⁶ Ω m² in the ab plane and 30.4 along c, with a harmonic mean of 28.7.", "The remaining notes are on the crystal's structure and ground state.", "By the formula's charges, its Sb has a partly filled s shell, so in the real crystal those ions may split into two valences and open a gap. In our tests BaBiO₃, SrBiO₃ and BiO₂ were metals with one Bi site, but had gaps in lower forms with two."]}, "run_times": {"this_property": ["r²SCAN single point with band energies, 5 runs (18 atoms, 216 k-points): from 9 s (bands at 50 k-points) to 37 s (bands at 320 k-points) on 16 vCPUs (AMD EPYC), summing to 1.8 min.", "BoltzTraP2, band interpolation and Boltzmann transport, 3 runs (18 atoms, 4 bands): from 4 s (105 irreducible k-points) to 5 s (50 irreducible k-points) on 4 vCPUs (AMD EPYC), summing to 13 s.", "Together these used 29 vCPU-minutes."]}}